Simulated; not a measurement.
{"formula": "MnGeAsO", "space_group": "P4/nmm", "property": "altermagnetism and spin splitting", "method": {"name": "r²SCAN+rVV10", "program": "dft", "known_error": "Its classing of a given order agreed with a second analysis for all 137 antiferromagnets in our tests, so it is as sure as the calculated order and structure."}, "notes": ["In the calculated order, spins are opposed in all of the Mn–Mn pairs at 2.56 Å and in none at 3.62 Å. The real crystal's pattern can be another.", "The remaining notes are on the crystal's structure and ground state.", "r²SCAN+rVV10 can give a metal moments that are too large, or that the real one lacks, and can choose the wrong order."], "caution": "The crystal's structure or ground state is in some doubt; see the notes after the results.", "values": {"is_altermagnet": false, "largest_spin_moment_within_a_sphere_μB": 3.08}, "structure": {"origin_choice": 2, "cell": {"a": 3.622, "c": 10.066}, "sites": [["Mn", "2a", 0.75, 0.25, 0], ["Ge", "2c", 0.25, 0.25, 0.3981], ["As", "2c", 0.25, 0.25, 0.8354], ["O", "2b", 0.75, 0.25, 0.5]], "relaxed_in": "r²SCAN+rVV10", "starting_structure": "a calculated one from the Open Quantum Materials Database"}, "ground_state": {"method": "r²SCAN+rVV10", "program": "dft", "energy_above_hull_meV_per_atom": 471, "magnetic_order": "antiferromagnetic"}, "notes_on_the_results": {"notes": ["It isn't an altermagnet, since an inversion takes one spin's atoms to the other's, which makes the two spins' bands the same at every k-point. None of the orders that were searched is one.", "The remaining notes are on the crystal's structure and ground state.", "The crystal's relaxation moved far from the starting structure.", "Another structure of this formula, one from OQMD in space group P4/nmm too but with its atoms arranged differently, lies 130 meV per atom below the crystal."]}}